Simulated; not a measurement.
{"formula": "MoAl5", "space_group": "P6_322", "property": "optical response and colour of a metal", "method": {"name": "r²SCAN", "program": "dft", "known_error": "In our tests on 21 metals, its reflectance near 633 nm missed the measured one by 4 percentage points in the median, but by 19 to 28 in copper, TiN and AuAl₂, and in an earlier test by 38 in VN."}, "notes": ["The spectrum is that of independent particles, without local fields or spin–orbit coupling. The free electrons' damping isn't calculated, but taken as 0.1 eV. The transitions between bands are smeared by 0.1 eV, and their lifetimes, which would smooth peaks and dips, are left out.", "A reflectance is a flat surface's at normal incidence, and the colour is that of its mirror reflection in daylight. They and ε are means over polarisations. The film is free-standing and has that mean ε, and the sunlight is AM1.5G. The sphere is far smaller than the wavelength, and a value for a range is a mean over photon energy.", "The lowest plasmon is taken as the first energy at which ε₁ rises through zero with an ε₂ under 2, or under 5 if that zero is sharp. The strongest peak of energy loss can lie far higher. Over 8 eV ε₁ often grazes zero, so the plasmon can be many eV wide, and another zero could have counted. Its energy hasn't been tested against measurement."], "structure": {"cell": {"a": 4.873, "c": 8.83}, "sites": [["Mo", "2c", "1/3", "2/3", 0.25], ["Al", "2b", 0, 0, 0.25], ["Al", "2d", "1/3", "2/3", 0.75], ["Al", "6g", 0.6629, 0, 0]], "relaxed_in": "r²SCAN", "starting_structure": "a measured one from the Crystallography Open Database"}, "values": {"unscreened_plasma_energy_of_free_electrons_eV": 3.79, "least_unscreened_plasma_energy_over_polarisations_eV": 3.56, "polarisation_of_plasmon_and_onset": "none, as they are those of the mean ε", "lowest_plasmon_eV": 18.1, "interband_onset_eV": null, "reflectance_percent": {"450 nm": 56, "550 nm": 58, "633 nm": 56, "650 nm": 55}, "permittivity_at_633_nm": {"ε1": 23, "ε2": 32}, "interband_ε2": {"0.5 eV": 13, "0.75 eV": 13, "1 eV": 17, "1.25 eV": 18, "1.5 eV": 24, "2 eV": 34, "3 eV": 30, "5 eV": 15}, "colour_CIELAB": {"L*": 80, "a*": -1, "b*": 1, "C*": 1}, "sunlight_absorbed_by_an_opaque_piece_percent": 46, "daylight_through_a_10_nm_film_percent": 12, "width_of_hyperbolic_range_eV": 0.0, "absorption_of_a_small_sphere_in_water_um2_per_um3": {"400 to 700 nm": 6.7, "700 to 1350 nm": 2.7}, "mean_interband_ε2_from_800_to_2500_nm": 17}, "ground_state": {"method": "r²SCAN", "program": "dft", "energy_above_hull_meV_per_atom": 0, "magnetic_order": "none"}, "notes_on_the_results": {"notes": ["The free electrons' plasma energy is 3.79 eV (3.9 across c and 3.6 along c). The mean ε₁ first rises through zero at 0.63 eV, but with an ε₂ of 18 that is too damped to count as a plasmon. The lowest zero that is sharp, or has little loss, is the plasmon at 18.10 eV.", "Up to 8 eV, the mean ε₂ of the transitions between bands has local peaks of 37 at 2.1 eV and 30 at 3.0 eV. It is already over 1 at 0.3 eV, the lowest energy that is looked at, so no onset is given. A clear window, in which it stays under 1 just above the plasmon, is looked for only where the plasmon lies under 5 eV.", "At 633 nm, by axis, ε is 17 + 25i across c and 36 + 46i along c. Depending on the polarisation, it reflects 52% across c and 62% along c, a contrast of 10 points.", "The absorption of a small sphere of it in water has no strong, clear peak between 0.5 and 5 eV, but rises to 25 μm² per μm³ by 5 eV. The sphere's plasmon needs ε₁ near −3.5 and a small ε₂.", "From 3.11 eV to 3.81 eV, ε₁ is negative for one polarisation and positive for another, and that is the widest of several such stretches. But to count as hyperbolic it has to be larger in size than ε₂ in both, and no such range is 0.05 eV wide. Within that stretch it comes nearest at 3.33 eV, where ε is 5.0 + 30i across c and −4.4 + 27i along c."]}, "run_times": {"this_property": ["r²SCAN single point with independent-particle optics (12 atoms, 405 k-points, 66 empty bands): 11 min on 4 vCPUs (Intel Xeon)."]}}